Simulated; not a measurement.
{"formula": "SrLa2WO7", "space_group": "P2_1/c", "property": "refractive index and optical absorption", "method": {"name": "r²SCAN by independent particles, moved to HSE06's gap, without excitons, local fields, phonons or spin–orbit coupling", "program": "dft", "known_error": "In our tests on 54 crystals with direct gaps over 1.2 eV, it missed the refractive index measured below the gap by 3% on average, while Abbe numbers were about a quarter too high, and absorption near the edge was often only half the measured."}, "notes": ["If p, d or f levels of W form a band edge, spin–orbit coupling mixes them, which can brighten a weak or forbidden transition, though not one that parity forbids, and can shrink the spread between polarisations. r²SCAN misplaces the f levels of La, so the transitions from or to them are unreliable.", "The onsets share the error of HSE06's gap. In our tests on 35 oxides of early transition metals to which it gave over 4 eV, HSE06's gap was always wider than the measured one, mostly an edge of absorption, by 1.0 eV on average.", "Coordinates of k are in the reciprocal axes of the conventional cell.", "The remaining notes are on the crystal's structure and ground state.", "In a wide-gap oxide of Ti, V, Nb, Ta, Mo or W, the gap in r²SCAN is typically 0 to 15% below the measured edge of absorption, by our tests."], "caution": "Some of these results are doubtful; see the notes after them.", "structure": {"cell": {"a": 8.849, "b": 5.786, "c": 12.675, "beta": 105.13}, "sites": [["Sr", "4e", 0.011, 0.0142, 0.365], ["La", "4e", 0.2991, 0.515, 0.4173], ["La", "4e", 0.4297, 0.014, 0.6306], ["W", "4e", 0.212, 0.0382, 0.1646], ["O", "4e", 0.0009, 0.5538, 0.3353], ["O", "4e", 0.1809, 0.2441, 0.0359], ["O", "4e", 0.1941, 0.7266, 0.5748], ["O", "4e", 0.2412, 0.1584, 0.7412], ["O", "4e", 0.259, 0.6139, 0.8022], ["O", "4e", 0.4359, 0.0533, 0.178], ["O", "4e", 0.4951, 0.2411, 0.4896]], "relaxed_in": "r²SCAN", "starting_structure": "a calculated one from the Materials Project"}, "values": {"refractive_index_at_long_wavelengths": 2.1, "electronic_permittivity": 4.41, "refractive_index_at_589_nm": 2.15, "refractive_index_at_589_nm_by_polarisation": {"along b": 2.13, "at 51° from a": 2.16, "at 36° from c": 2.18}, "birefringence_at_long_wavelengths": 0.037, "birefringence_at_589_nm": 0.043, "abbe_number": 28, "onset_of_direct_absorption_at_1_per_μm_eV": 4.6, "onset_above_band_gap_eV": 0.09, "onset_of_direct_absorption_at_10_per_μm_eV": 4.86, "direct_absorption_at_589_nm_per_μm": 0, "efficiency_of_an_ideal_solar_cell_0.5_μm_thick_by_direct_absorption_percent": 0.0}, "ground_state": {"method": "r²SCAN", "program": "dft", "energy_above_hull_meV_per_atom": 0, "magnetic_order": "none"}, "notes_on_the_results": {"notes": ["Every transition is moved up by 1.02 eV, which makes the least direct gap 4.57 eV, as in HSE06. The band gap in HSE06 is 4.51 eV, and without phonons nothing is absorbed between the two.", "The transition across r²SCAN's least direct gap, at a point near k = (0, 0.29, 0), is weak: its Kane energy 2|p|²/m is 0.02 eV, as a mean over polarisations. The first transition at that point whose mean Kane energy is 1 eV or more lies 1.09 eV higher.", "Some polarisation reaches 1 per μm at 4.58 eV, and at 4.68 eV all of them do, a spread of 0.10 eV. The first polarisation lies at 26° from a and the last at 40° from c, 89° apart.", "Up to 12 eV, the mean ε₂, smoothed, has peaks of 5.2 at 6.1 eV, 4.0 at 7.4 eV and 5.9 at 10.7 eV.", "Spin–orbit coupling, which is left out, narrows the least direct gap by 0.06 eV, and may move the onsets by as much."]}, "run_times": {"this_property": ["HSE06 single point with band energies (44 atoms, 12 k-points, bands at 10 k-points): 1.9 min on 16 vCPUs (AMD EPYC).", "r²SCAN single point with independent-particle optics, 2 runs (44 atoms, 36 k-points): 45 s (1 k-point for the optics, 212 empty bands) and 21 min (269 empty bands) on 16 vCPUs (AMD EPYC).", "Together these used 6.3 vCPU-hours."]}}